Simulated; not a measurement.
{"formula": "K2AgCu3F12", "space_group": "Cm", "property": "altermagnetism and spin splitting", "method": {"name": "r²SCAN", "program": "dft", "known_error": "Its classing of a given order agreed with a second analysis for all 137 antiferromagnets in our tests, so it is as sure as the calculated order and structure."}, "notes": ["These values belong to the calculated collinear order, which may well not be the real one, and another order would have others.", "The remaining notes are on the crystal's structure and ground state.", "Without a U, r²SCAN can turn an insulating oxide or halide with moments into a metal.", "r²SCAN can give a metal moments that are too large, or that the real one lacks, and can choose the wrong order."], "structure": {"cell": {"a": 11.723, "b": 7.315, "c": 7.195, "beta": 124.19}, "sites": [["K", "2a", 0, 0, 0], ["K", "2a", 0.2115, 0, 0.7061], ["Ag", "2a", 0.6035, 0, 0.3535], ["Cu", "2a", 0.6052, 0, 0.8498], ["Cu", "4b", 0.355, 0.25, 0.3493], ["F", "2a", 0.2883, 0, 0.2986], ["F", "2a", 0.4676, 0, 0.8981], ["F", "2a", 0.7427, 0, 0.8004], ["F", "2a", 0.9225, 0, 0.4015], ["F", "4b", 0.0191, 0.3055, 0.6299], ["F", "4b", 0.1911, 0.3044, 0.0671], ["F", "4b", 0.2563, 0.2952, 0.4833], ["F", "4b", 0.4517, 0.2073, 0.2105]], "relaxed_in": "r²SCAN", "starting_structure": "a calculated one from the Alexandria database"}, "values": {"is_altermagnet": false, "largest_spin_moment_within_a_sphere_μB": 1.08}, "ground_state": {"method": "r²SCAN", "program": "dft", "energy_above_hull_meV_per_atom": 8, "magnetic_order": "antiferromagnetic"}, "notes_on_the_results": {"notes": ["In the calculated order, spins are parallel out to 3.43 Å, and opposed in all of the Ag–Cu2 pairs at 3.48 Å and in all of the Ag–Cu1 pairs at 3.56 Å. An element's sites are numbered as they come in the structure. The real crystal's pattern can be another.", "It isn't an altermagnet, since a translation takes one spin's atoms to the other's, which makes the two spins' bands the same at every k-point. None of the orders that were searched is one.", "The remaining notes are on the crystal's structure and ground state.", "The crystal's relaxation began in space group R-3m with 18 atoms in the primitive cell, and didn't keep that symmetry.", "The ground state's Fermi level lies about 0.5 eV above a gap of about 0.5 eV, with 2 electrons between them for every 36 atoms."]}}